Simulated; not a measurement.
{"series": "Loss of NiPr2 from Se(NiPr2)Z as a radical, in the gas", "what_changes": "the ligand Z, which stays", "about": "These values are gathered from the members' own records, and the series may have further members that aren't given here. A pair of members is compared in the methods that have both. The methods disagree on it if two put it in opposite orders, each by more than any stated margin, and it's otherwise too close to tell if one is within that margin. Signs are counted likewise. A percentage is null where the mean size is within the margin. Agreement between methods doesn't show that they're right.", "quantities": [{"quantity": "the reaction's enthalpy at 298 K, in kJ/mol", "methods_and_checks": ["Single points, in Gaussian bases, on PBE0-D3(BJ) structures, with shared vibrational and spin–orbit terms. CCSD(T) is in a triple-zeta basis, with MP2's correction to quadruple zeta. A member may never have been made. The check that follows covers only the members that are marked as within it. On 36 measured main-group bond enthalpies (nearly all to H, halogens or alkyls, and none of them to Ga or In), ωB97M-V is off by a mean of 10 kJ/mol (3.1%), and passes the marks that were set beforehand."], "members": [{"member": "SeH(NiPr2) (Z = H)", "ωB97M-V": 187.7, "PBE0-D3(BJ)": 187.1, "r²SCAN-D4": 169.9, "ωB97M(2)": 199.0, "CCSD(T)": 193.1}, {"member": "SeMe(NiPr2) (Z = Me)", "ωB97M-V": 190.4, "PBE0-D3(BJ)": 187.5, "r²SCAN-D4": 171.1, "ωB97M(2)": 202.5, "CCSD(T)": 197.7}, {"member": "SeCl(NiPr2) (Z = Cl)", "ωB97M-V": 223.9, "PBE0-D3(BJ)": 224.3, "r²SCAN-D4": 214.1, "ωB97M(2)": 237.9, "CCSD(T)": 232.0}, {"member": "Se(NiPr2)2 (Z = NiPr2, diisopropylamido)", "ωB97M-V": 156.8, "PBE0-D3(BJ)": 146.5, "r²SCAN-D4": 127.4, "ωB97M(2)": 162.1, "CCSD(T)": 158.2}], "agreement": {"margin": 4.0, "all methods": {"on_each_member's_sign": {"agree": 4, "disagree": 0}, "on_each_pair's_order": {"agree": 5, "disagree": 0, "too_close_to_tell": 1}}, "PBE0-D3(BJ) against ωB97M-V": {"on_each_member's_sign": {"agree": 4, "disagree": 0}, "on_each_pair's_order": {"agree": 5, "disagree": 0, "too_close_to_tell": 1}, "mean_difference": -3.35, "mean_absolute_difference_as_percent_of_the_mean_size": 1.9, "mean_absolute_difference_in_changes_between_members_as_percent_of_their_mean_size": 16.9}, "r²SCAN-D4 against ωB97M-V": {"on_each_member's_sign": {"agree": 4, "disagree": 0}, "on_each_pair's_order": {"agree": 5, "disagree": 0, "too_close_to_tell": 1}, "mean_difference": -19.1, "mean_absolute_difference_as_percent_of_the_mean_size": 10.1, "mean_absolute_difference_in_changes_between_members_as_percent_of_their_mean_size": 29.6}, "ωB97M(2) against ωB97M-V": {"on_each_member's_sign": {"agree": 4, "disagree": 0}, "on_each_pair's_order": {"agree": 5, "disagree": 0, "too_close_to_tell": 1}, "mean_difference": 10.7, "mean_absolute_difference_as_percent_of_the_mean_size": 5.6, "mean_absolute_difference_in_changes_between_members_as_percent_of_their_mean_size": 13.2}, "CCSD(T) against ωB97M-V": {"on_each_member's_sign": {"agree": 4, "disagree": 0}, "on_each_pair's_order": {"agree": 5, "disagree": 0, "too_close_to_tell": 1}, "mean_difference": 5.55, "mean_absolute_difference_as_percent_of_the_mean_size": 2.9, "mean_absolute_difference_in_changes_between_members_as_percent_of_their_mean_size": 10.8}}}, {"quantity": "the length of the bond that breaks, in Å", "methods_and_checks": ["Relaxed in PBE0-D3(BJ), in the DFT code. On 33 measured gas-phase bond lengths, PBE0-D3(BJ) is off by a mean of 0.009 Å (0.5%), and passes the marks that were set beforehand."], "members": [{"member": "SeH(NiPr2) (Z = H)", "PBE0-D3(BJ)": 1.828}, {"member": "SeMe(NiPr2) (Z = Me)", "PBE0-D3(BJ)": 1.84}, {"member": "SeCl(NiPr2) (Z = Cl)", "PBE0-D3(BJ)": 1.762}, {"member": "Se(NiPr2)2 (Z = NiPr2, diisopropylamido)", "PBE0-D3(BJ)": 1.834}]}]}